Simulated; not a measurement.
{"formula": "Tl2RuBr6", "space_group": "C2/m", "property": "relaxed structure and formation energy", "method": {"name": "r²SCAN+rVV10", "program": "our DFT code"}, "notes": ["The values with spin–orbit coupling rest on a further run, with no atom moved and the spins started along c. All the others leave it out. In our tests on six compounds, our DFT code and VASP differed by 0.01 eV per atom on average in the coupling's effect on the formation energy.", "The hull is built from a list of measured and predicted phases of these elements, in the same method. Most of those were relaxed by a learned potential and then loosely by DFT, which in a few left the potential's cell as it was.", "In our tests the cohesive energies of 22 transition metals missed by 0.4 eV per atom on average, and a compound carries its elements' errors in proportion.", "Without spin–orbit coupling, which lowers free atoms of Tl, Pb, Bi and Po, the cohesive energy is too high.", "A label such as Br1 counts that element's sites, in the structure's order.", "The formation energy is relative to hcp Tl, hcp Ru and solid Br₂.", "Its gap is called direct or indirect in the zone of the magnetic cell, which is twice as large as the crystal's primitive cell and folds its bands.", "Without a U, the gap in r²SCAN+rVV10 of a compound with moments on an open d shell can be several times too narrow.", "The magnetic orders were compared without spin–orbit coupling, which is strong on Ru, and can change which is lowest.", "r²SCAN+rVV10 can choose the wrong magnetic order, or give one to a crystal that really has none."], "values": {"formation_energy_eV_per_atom": -0.679, "energy_above_hull_meV_per_atom": 0, "cohesive_energy_eV_per_atom": 2.93, "band_gap_eV": 0.22, "gap_is_direct": false, "least_direct_gap_eV": 0.42, "density_g_per_cm3": 6.27, "volume_Å3_per_atom": 29.11, "magnetic_order": "antiferromagnetic", "kind_of_order_is_decided_in_this_method": true, "net_moment_μB_per_formula_unit": 0.0, "formation_energy_with_spin_orbit_eV_per_atom": -0.638, "band_gap_with_spin_orbit_eV": 0.24, "dimensions_of_bonding": 3, "is_polar": false, "nearest_neighbours_Å": {"Ru–Br": 2.47, "Tl–Br": 3.37}, "neighbours": {"Tl": "12 Br at 3.37 to 3.97 Å", "Ru": "6 Br (2 at 2.47, 2 at 2.48 and 2 at 2.50 Å) [RuBr₆ octahedron]", "Br1": "1 Ru at 2.50 Å and 4 Tl at 3.50 Å", "Br2": "1 Ru at 2.48 Å and 4 Tl (2 at 3.41 and 2 at 3.90 Å)", "Br3": "1 Ru at 2.47 Å and 4 Tl (2 at 3.37 and 2 at 3.97 Å)"}, "lowest_mixture_of_other_formulas": [{"formula": "Tl3Ru2Br9", "space_group": "P6_3/mmc", "share_of_atoms": 0.778, "formation_energy_eV_per_atom": -0.662, "structure_is_by_analogy": true}, {"formula": "TlBr3", "space_group": "C2/m", "share_of_atoms": 0.222, "formation_energy_eV_per_atom": -0.577, "structure_is_by_analogy": true}], "energy_above_that_mixture_meV_per_atom": -37}, "structure": {"cell": {"a": 9.823, "b": 10.733, "c": 6.987, "beta": 134.65}, "sites": [["Tl", "4g", 0, 0.2535, 0], ["Ru", "2c", 0, 0, 0.5], ["Br", "4h", 0, 0.2334, 0.5], ["Br", "4i", 0.2046, 0, 0.9916], ["Br", "4i", 0.2891, 0, 0.5813]], "relaxed_in": "r²SCAN+rVV10", "before_relaxation": {"source": "a calculated one, made by putting other elements into a structure from the Materials Project or the Crystallography Open Database and relaxing it with the learned potential PET-OMat", "space_group": "C2/m", "cell": {"a": 10.276, "b": 10.588, "c": 7.342, "beta": 134.24}, "sites": [["Tl", "4g", 0, 0.2623, 0], ["Ru", "2c", 0, 0, 0.5], ["Br", "4h", 0, 0.2361, 0.5], ["Br", "4i", 0.2356, 0, 0.9748], ["Br", "4i", 0.2443, 0, 0.5038]]}}, "notes_on_the_results": {"notes": ["DFT reaches this structure both by itself and after a learned potential has taken the relaxation's first steps. No distortion of lower symmetry was looked for, except any that an order of spins or orbitals brings, so the crystal may be unstable against one.", "Through its 12 Br, Tl shares faces with 6 Tl and 4 Ru, and corners with 12 Tl. Through its 6 Br, Ru shares faces with 8 Tl.", "Another structure of this formula, one from Alexandria in space group P2_1/c, lies 2 meV per atom above the crystal, which counts as a tie, and has nearly the same volume.", "Spin–orbit coupling changes the gap by at most a third, and on average narrows the direct gaps by under a third of the least one, so the bands are taken not to be inverted by it."], "on_the_method": {"known_error": "On compounds with a large volume per atom in our tests, it missed measured formation enthalpies by 0.06 eV per atom and volumes by 1.7% on average. Its competing phases and elements may have used any of our builds. Put on one zero, their energies agreed within 0.13 meV per atom in nine of ten, but about one magnetic run in fifty ended in another state."}}, "run_times": {"relaxation_and_ground_state": ["Our DFT code, r²SCAN+rVV10 single point, 7 runs (9 atoms): from 7 s (75 k-points, light settings) to 23 s (72 k-points, spin-polarised, light settings) on 4 vCPUs, summing to 1.9 min.", "Our DFT code, r²SCAN+rVV10 single point, 7 runs (spin-polarised, light settings): from 5 s (9 atoms, 80 k-points) to 31 s (18 atoms, 40 k-points) on 16 vCPUs, summing to 75 s.", "Our DFT code, r²SCAN+rVV10 relaxation, 7 runs (spin-polarised): from 7 s (9 atoms, 60 k-points, 2 steps) to 48 s (18 atoms, 192 k-points, 2 steps) on 16 vCPUs, summing to 3.1 min.", "Our DFT code, r²SCAN+rVV10 single point with band energies, 4 runs (18 atoms, spin-polarised): from 12 s (30 k-points, bands at 10 k-points) to 65 s (192 k-points, bands at 36 k-points) on 16 vCPUs, summing to 2.4 min.", "Our DFT code, r²SCAN+rVV10+SOC single point with band energies, 2 runs (18 atoms, 30 k-points): 46 s (bands at 10 k-points) and 67 s (with a search for the band edges over many further k-points) on 16 vCPUs.", "Together these used 2.4 vCPU-hours."]}}